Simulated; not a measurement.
{"formula": "NiGeSbO6", "space_group": "P-31c", "property": "lattice thermal conductivity", "of": {"temperature_K": 300}, "method": {"name": "the phonons' Boltzmann equation with three-phonon, four-phonon and isotope scattering but none by spins, and wave-like tunnelling between branches, on forces from r²SCAN+U", "program": "The DFT code, phono3py 4.13 and FourPhonon 1.3, with our own scripts for the force constants", "known_error": "Our test against measurement left out runs that failed such a check."}, "notes": ["The crystal is taken as perfectly ordered, and any mixing of its elements on one kind of site, as in a solid solution, would usually lower the conductivity, and greatly if their masses differ widely.", "Wavevectors q are in the reciprocal axes of the conventional cell.", "The values leave out spin–orbit coupling.", "The remaining notes are on the crystal's structure and ground state.", "In our tests on oxides, the gap in r²SCAN with a U missed measured ones by 0.5 eV on average, and was about as often too wide as too narrow.", "r²SCAN+U can choose the wrong magnetic order, or give one to a crystal that really has none."], "caution": "Some of these results are doubtful; see the notes after them.", "structure": {"cell": {"a": 5.058, "c": 8.579}, "sites": [["Ni", "2b", 0, 0, 0], ["Ge", "2c", "1/3", "2/3", 0.25], ["Sb", "2d", "2/3", "1/3", 0.25], ["O", "12i", 0.0138, 0.3562, 0.1301]], "relaxed_in": "r²SCAN+U (U = 2.4 eV on Ni)", "starting_structure": "a calculated one from the Alexandria database"}, "values": {"conductivity_W_per_m_K": null}, "ground_state": {"method": "r²SCAN+U", "program": "dft", "energy_above_hull_meV_per_atom": 171, "magnetic_order": "antiferromagnetic"}, "notes_on_the_results": {"notes": ["Those differ slightly, which adds to the error of any difference between the runs, and can by itself fail a check.", "The conductivity isn't settled, since the fitted force constants miss the cubic forces by 35.8%, where the limit is 25%. That is a failure of the fit, which in a magnet or a metal can come of the electrons changing their state as the atoms move.", "The solution itself came to 4.74 W/(m K), as a mean over directions. That and the figures below may be far off, and count as no values. The force constants were fitted to the forces in 38 randomly displaced supercells, without the long-range forces of Born charges, for which the crystal's gap in r²SCAN+U is too narrow.", "By direction, the solution came to 4.84 W/(m K) in the plane of a and b, and 4.55 along c.", "The forces are those of the antiferromagnetic state that was calculated, at 0 K. Its spins or orbitals then have less symmetry than the crystal, so the fit averages the force constants over their domains, and misses the harmonic forces by 6.1%. Heat that the spins carry is left out, and so is their scattering of phonons. That scattering would lower the lattice's part, above all where the spins are disordered. In our test at 300 K, MnF₂, MnO and MnTe, and NiO and Fe₂O₃ with a U, came out at 0.7 to 1.4 times their measured conductivities, but Cr₂O₃ at 3.4 times.", "The heat capacity is 2.95 MJ/(m³ K). In displacements as large as classical thermal motion's, the cubic forces are 19% of the harmonic ones. The strongest bonds set that figure, which says little of a loosely held atom. Over all the modes, most of which carry little heat, the phonons' widths are on average 3.5% of their frequencies. Four-phonon collisions make 2% of the scattering of those that carry the heat.", "Half of the heat is carried by phonons below 72 cm⁻¹, and nine tenths below 297, in a spectrum that reaches 684. Half is carried by free paths of over 16 nm, in modes that hold 0.83% of the heat capacity. Half is carried by phonons that are faster than 3.6 km/s, and half by those that live longer than 4.2 ps. These medians follow whichever modes still carry the heat, so more scattering can raise them.", "By frequency, in steps of 50 cm⁻¹ from zero, the shares of the heat are 25, 37, 17, 5, 3, 3 and 5%, with 5% above 350. By branch, counted from the lowest at each wavevector, the first 6 carry 10, 26, 23, 8, 7 and 3%, and the other 48 together 23%.", "These are the 8 modes with the largest shares of the heat on this mesh of 405 wavevectors, each with its number of equivalent wavevectors, its frequency, speed and lifetime, and their joint share: branch 2 at q = (1/9, 0, 0), ×6, 34 cm⁻¹, 4.0 km/s, 43 ps, 9.6%; branch 3 at q = (1/9, 0, 0), ×6, 61 cm⁻¹, 7.0 km/s, 14 ps, 9.4%; branch 3 at q = (1/9, 0, 1/5), ×12, 68 cm⁻¹, 6.4 km/s, 5.3 ps, 5.1%; branch 3 at q = (0, 0, 1/5), ×2, 45 cm⁻¹, 5.5 km/s, 34 ps, 4.8%; branch 2 at q = (1/9, 0, 1/5), ×12, 40 cm⁻¹, 3.6 km/s, 14 ps, 4.4%; branch 1 at q = (1/9, 0, 1/5), ×12, 35 cm⁻¹, 4.2 km/s, 6.1 ps, 2.6%; branch 2 at q = (1/9, 1/9, 0), ×6, 56 cm⁻¹, 3.8 km/s, 12 ps, 1.8%; branch 5 at q = (1/9, 1/9, 1/5), ×6, 111 cm⁻¹, 6.2 km/s, 4.6 ps, 1.7%. The modes nearest Γ also stand for the longer waves that the mesh misses, so their shares, and those of the lowest frequencies, depend on the mesh.", "It would be 2% higher without four-phonon scattering, 1% higher with one isotope of each element, and 1% lower by relaxation times, which treat every collision as resisting the flow. Tunnelling between modes gives 11% of it, or 0.53 W/(m K), which is left out of the shares of the heat above. Our own correction for the longest sound waves, which phono3py's mesh samples poorly, gives 14% of the conductivity. In grains of 100 nm, whose walls scatter every phonon, it is 3.65 W/(m K), or 77% as much. That includes 0.53 W/(m K) of tunnelling, which was calculated again with the walls' scattering added to the modes' widths. Of the heat in those grains, tunnelling aside, half is carried below 96 cm⁻¹ and nine tenths below 323, and the lowest three branches carry 49%. With tunnelling, the conductivity within such a grain is 3.62 W/(m K) along a, 3.62 along b and 3.71 along c. Tunnelling isn't calculated again for the mean values without four-phonon scattering and with one isotope of each element, but is held at 0.53 W/(m K).", "By the fitted force constants, the lowest optical mode at Γ is 85 cm⁻¹, moving the atoms mostly perpendicular to c, with 48% of its kinetic energy on Sb, 29% on Ge and 24% on O; and the lowest mode of the waves that double the cell, at A, is 51 cm⁻¹, moving the atoms mostly perpendicular to c, with 39% of its kinetic energy on Sb, 26% on O, 24% on Ge and 11% on Ni. A mode can be low because its atoms are heavy, so these shares needn't show which atom is held most loosely.", "A separate calculation of its harmonic spectrum, by frozen waves, found no imaginary mode at its own wavevectors.", "The remaining notes are on the crystal's structure and ground state.", "In its magnetic order, a distortion strains the crystal by up to 2.8% and shifts atoms by up to 0.08 Å, which is averaged out in the structure that is given.", "The ground state's band edges weren't searched for again with spin–orbit coupling, so its gap with that may be too wide."]}, "run_times": {"this_property": ["Drawing of randomly displaced supercells: 3 s on 4 vCPUs (Intel Xeon).", "r²SCAN+U single point, 42 runs (spin-polarised): from 98 s (108 atoms, 18 k-points) to 25 min (180 atoms, 32 k-points) on 16 vCPUs, summing to 5.6 h.", "r²SCAN+U single point, with its SCF unconverged, 3 runs (spin-polarised): from 61 min (144 atoms, 18 k-points) to 3.5 h (180 atoms, 12 k-points) on 32 vCPUs (Intel Xeon), summing to 5.6 h.", "r²SCAN+U single point, out of memory (180 atoms, 12 k-points, spin-polarised): 22 s on 32 vCPUs (Intel Xeon).", "r²SCAN+U single point (144 atoms, 18 k-points, spin-polarised): 7.3 h on 32 vCPUs (Intel Xeon).", "phono3py and FourPhonon, phonon Boltzmann transport with three-phonon scattering and randomly sampled four-phonon processes, after a fit of force constants to given forces (18 atoms, 405 three-phonon q-points): 2.7 min on 16 vCPUs (Intel Xeon).", "Together these used 504 vCPU-hours."]}}